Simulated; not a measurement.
{"formula": "LaMn4Si2", "space_group": "Cmmm", "property": "magnetic moments under pressure", "method": {"name": "r²SCAN, from cells of slightly less and more volume with the shape and atoms relaxed, at 0 K", "program": "dft", "known_error": "In our tests of r²SCAN on three strongly magnetic metals, the net moment's fall with pressure was within 12% of the measured one in two of them, but three times too small in YFe₂, and in 29 crystals whose d ln m/d ln V was 1 or more, another meta-GGA found no magnetic order in half, and typically differed by a factor of two in the rest."}, "notes": ["r²SCAN can give V, Cr or Mn moments that are too large, or that the real metal lacks, and may then make it far too soft. In one test, on ten metals in which a third or more of the atoms were of those elements and had at least 1 μB, three bulk moduli were 24 to 43% below the measured ones, and the rest within 18%.", "The remaining notes are on the crystal's structure and ground state.", "r²SCAN can give a metal moments that are too large, or that the real one lacks, and can choose the wrong order.", "r²SCAN's large moments on Mn made several metals' volumes over 5% too large in our tests."], "caution": "The crystal's structure or ground state is in some doubt; see the notes after the results.", "structure": {"cell": {"a": 4.171, "b": 14.287, "c": 4.173}, "sites": [["La", "2a", 0, 0, 0], ["Mn", "4i", 0, 0.3092, 0], ["Mn", "4j", 0, 0.1921, 0.5], ["Si", "4j", 0, 0.4129, 0.5]], "relaxed_in": "r²SCAN", "starting_structure": "a calculated one from the Alexandria database"}, "values": {"log_moment_slope_with_log_volume": 0.68, "hydrostatic_bulk_modulus_GPa": 81.6}, "ground_state": {"method": "r²SCAN", "program": "dft", "energy_above_hull_meV_per_atom": 41, "magnetic_order": "antiferromagnetic"}, "notes_on_the_results": {"notes": ["With 2% less and more volume (steps of 0.02 in ln V), and the shape and atoms relaxed, in the same magnetic order, the pressure changes by +1.69 and −1.58 GPa, which is a bulk modulus of 81.6 GPa. Each 1% of volume changes a by 0.28%, b by 0.43% and c by 0.28%.", "The integral of the spin density's size, which is 2.35 μB per atom, changes by −1.41% when squeezed and by +1.31% when stretched, so d ln m/d ln V is 0.68.", "The remaining notes are on the crystal's structure and ground state.", "Against the structure on which the magnetic orders were first compared, the lowest one's relaxation strains the crystal by up to 2.7% and shifts atoms by up to 0.06 Å."]}, "run_times": {"this_property": ["r²SCAN relaxation in a fixed cell, 8 runs (14 atoms, 360 k-points, spin-polarised): from 29 s (2 steps) to 53 s (3 steps) on 16 vCPUs (AMD EPYC), summing to 5.2 min."]}}